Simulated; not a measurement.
{"formula": "SrGe2", "space_group": "P-3m1", "property": "relaxed structure and ground state", "method": {"name": "MS2", "program": "VASP 6.6.1", "in_general": "The crystal is relaxed with density functional theory in VASP, a plane-wave PAW code, using MS2, a meta-GGA functional, with spin. DFT starts from a learned potential's guess (PET-MAD or PET-OMat) where that lies near the starting structure, and from the starting structure too where the guess goes far. A few collinear magnetic orders are tried wherever a moment survives, and the relaxation keeps the starting symmetry unless such an order lowers it. All this is at 0 K, for perfectly ordered crystals, without zero-point energy, spin–orbit coupling, a Hubbard U or long-range dispersion forces. VASP gives the energies, forces and stresses, and our own optimiser moves the atoms and the cell, with the stress corrected for the finite cutoff. In our tests, runs on one structure settled in states up to 0.17 eV per atom apart, and volumes were up to 8% too small."}, "structure": {"cell": {"a": 4.096, "c": 5.175}, "sites": [["Sr", "1a", 0, 0, 0], ["Ge", "2d", "1/3", "2/3", 0.4059]], "relaxed_in": "MS2", "starting_structure": "a measured one from the Crystallography Open Database", "before_relaxation": {"space_group": "P-3m1", "cell": {"a": 4.104, "c": 5.165}, "sites": [["Sr", "1a", 0, 0, 0], ["Ge", "2d", "1/3", "2/3", 0.406]]}}, "values": {"volume_Å3_per_atom": 25.07, "density_g_per_cm3": 5.14, "formation_energy_eV_per_atom": -0.491, "band_gap_eV": 0.0, "magnetic_order": "none"}, "measured": ["Measured at an unlisted temperature: a = 4.104 Å and c = 5.165 Å (Zeitschrift für Naturforschung B 34, 524, 1979; COD 7221212). That crystal was made under high pressure. The relaxed volume is 0.2% smaller. In the measured cell, the relaxed fractional coordinates put every atom within 0.01 Å of its measured place."], "notes_on_the_results": {"notes": ["Relaxed SrGe₂: space group P-3m1, 3 atoms in the primitive cell, 25.07 Å³ per atom, 5.14 g/cm³", "Neighbours: Sr has 6 Ge at 3.16 Å [octahedron, angles 81 to 99°]. Ge has 3 Ge at 2.56 Å and 3 Sr at 3.16 Å.", "Formation energy: −0.491 eV per atom, from fcc Sr (space group Fm-3m) and Ge (space group Fd-3m).", "Magnetism: no moments survive from a start with parallel spins.", "Band gap (MS2): none, as the valence and conduction bands overlap, by at least 0.55 eV. The density of states at the Fermi level, averaged over about 0.1 eV, is 0.13 per eV per atom."]}, "run_times": {"this_calculation": ["VASP, MS2 single point (3 atoms, 72 k-points, spin-polarised, light settings): 71 s on 4 vCPUs (Intel Xeon).", "The learned potential PET-OMat, finite-difference Hessian to precondition DFT's relaxation, 3 runs (3 atoms): 9 to 11 s each on 4 vCPUs, summing to 30 s.", "VASP, MS2 relaxation, 2 runs (3 atoms, 4 steps): 3.6 min (144 k-points) and 4.5 min (288 k-points) on 4 vCPUs (Intel Xeon).", "VASP, MS2 relaxation (3 atoms, 1,764 k-points, 3 steps): 6.2 min on 16 vCPUs (AMD EPYC).", "VASP, MS2 single point with band energies (3 atoms, 800 k-points, bands at 875 k-points): 9.6 min on 16 vCPUs (AMD EPYC).", "Together these used 4.8 vCPU-hours."]}}